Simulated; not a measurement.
{"formula": "La8NiSn2", "space_group": "C2/m", "property": "Mössbauer parameters", "of": {"nucleus": "119Sn"}, "method": {"name": "r²SCAN", "program": "dft", "known_error": "In our tests its isomer shifts missed 27 measured ones by 0.12 mm/s on average, and its splittings were typically a quarter off, and too large for tin(II)."}, "notes": ["The parameters are for atoms at rest. Velocities are for the γ ray of 23.87 keV. The splitting has the sign of eQVzz, for the excited level's tabulated quadrupole moment Q of −132 mb (Stone, IAEA, INDC(NDS)-0833, 2021).", "The isomer shift is against CaSnO₃ or SnO₂, from the density at the nucleus by a straight line that is fitted to the measured shifts of 27 sites. How well it ranks similar crystals hasn't been tested.", "Spin–orbit coupling is left out, which can move the gradients at and beside Sn. In our tests it moved some heavy elements' by next to nothing, and Bi's in Bi₂Se₃ by over half."], "structure": {"cell": {"a": 19.137, "b": 5.546, "c": 6.842, "beta": 108.97}, "sites": [["La", "4i", 0.0853, 0, 0.7647], ["La", "4i", 0.1473, 0, 0.3439], ["La", "4i", 0.2796, 0, 0.8363], ["La", "4i", 0.4961, 0, 0.7777], ["Ni", "2a", 0, 0, 0], ["Sn", "4i", 0.3327, 0, 0.3616]], "relaxed_in": "r²SCAN", "starting_structure": "a calculated one from the Alexandria database"}, "values": {"sites": {"Sn": {"isomer_shift_mm_per_s": 1.81, "quadrupole_splitting_mm_per_s": 0.47, "Vzz_1e21_V_per_m2": -5.29, "asymmetry": 0.62, "Vzz_axis": "along b"}}}, "ground_state": {"method": "r²SCAN", "program": "dft", "energy_above_hull_meV_per_atom": 34, "magnetic_order": "none"}, "notes_on_the_results": {"notes": ["By Löwdin's projections, Sn's valence shell holds 1.35 s and 2.99 p electrons, of which the p orbital along the axis of Vzz holds 1.00 electrons, and the two across it 1.00 each on average. These counts move charge from anions to cations, so they compare only between sites with like neighbours, and to about 0.03 electron. In our tests an imbalance of under 0.2 electron followed the gradient poorly. In a few test crystals an s electron was worth about +3.6 mm/s of shift, and a p electron −0.4."]}, "run_times": {"this_property": ["r²SCAN single point with electric field gradients, 2 runs (11 atoms): 22 s (288 k-points) and 36 s (576 k-points) on 16 vCPUs (AMD EPYC).", "r²SCAN single point (11 atoms, 288 k-points): 46 s on 16 vCPUs (AMD EPYC).", "Together these used 28 vCPU-minutes."]}}